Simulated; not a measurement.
{"material": "amorphous SiO₂/largely crystalline HfO₂ with an oxide layer of Ra, at 3.6×10¹⁴ cations/cm²", "family": "thinner and thicker dipole layers between amorphous silica and largely crystalline hafnia", "design": {"dopant": "Ra", "codopant": null, "share": 50, "cations": 4}, "added_cations_1e14_per_cm2": {"Ra": 3.63}, "method": "Learned potentials made this structure. NEP89 quenched the two films, and PET-MAD relaxed them, and then, with every mass set to 25 u, melted the middle of the stack at 5000 K, held it at 3200 K for 4.5 ps, cooled it to 1400 K in 9 ps and then to 100 K, and relaxed it. r²SCAN at 500 eV (PAW, Γ point, dipole correction) then relaxed it for up to 12 steps, towards 0.12 eV/Å. Atoms tagged 0 stayed where the potentials put them, and those tagged 2 moved as one body. The undoped stacks' and crystalline oxides' values were calculated beforehand in the DFT code, with the same PAW files. A threshold shift is the vacuum step of a blank, which is the same stack with a layer of HfO₂, less this stack's. The blank's layer has as many cations as this one. What HSE06 adds to the blank is taken from a blank with eight. No cell was tested for whether bonds still join the silica to the hafnia.", "check_against_measurements": "At this dose the method failed its check. With La, Al and Y, mean shifts from the blank were 0.165 V off, where predicting no shift gives 0.166, though the three came out in the measured order. From the stack with no layer, which wasn't the check's zero, they were 0.05 V off. The measured values were interpolated or scaled from other doses, and the other elements and quantities are unchecked at this one. No measured shift was compared for Ra.", "limits": "There is no silicon channel, gate metal or fixed charge, and the layer was put at the interface by hand. The potentials have no explicit long-range electrostatics. PET-MAD's energies favour large dipoles more than r²SCAN's do, so it probably exaggerates differences between layers. The slab's free faces can set its gap. The melt's height is fixed by an assumed volume for each oxide, which the added thickness mostly repeats.", "note": "This is one small glass. Its step scatters from glass to glass by 0.6 to 1.2 V, depending on the layer, so only the mean of many is a prediction. A state's shares are as the DFT code divides it among the atoms, and another division would give other shares.", "zero_of_the_shifts": "The blank only adds HfO₂ to HfO₂, which should shift nothing, yet its vacuum step lies 0.21 ± 0.05 V from that of the stack with no layer, for an unknown cause. So the zero of these shifts is unsure by about that much, and those from the blank were mostly more negative than the measured ones.", "threshold_shift_of_all_cells_V": {"mean": -0.875, "standard_error": 0.082, "cells": 128, "mean_from_the_stack_with_no_layer": -0.662}, "r2SCAN": {"vacuum_step_hafnia_less_silica_eV": -0.614, "slab_gap_eV": 4.003, "highest_filled_state_shares": {"Si": 0.0, "O": 0.92, "Hf": 0.05, "Ra": 0.02}, "lowest_empty_state_shares": {"Si": 0.26, "O": 0.63, "Hf": 0.04, "Ra": 0.08}, "threshold_shift_V": -0.075, "largest_force_left_eV_per_angstrom": 0.347, "dopants": {"Ra": {"effective_coordination_number": 5.54, "oxygen_bond_angstrom": 2.788, "share_of_its_oxygens_on_Si": 0.55, "share_of_its_oxygens_on_Hf": 0.68}}, "Si_O_Si_bridges": 43, "oxygens_on_one_Si": 10, "O_O_bonds": 0}, "structure_from_the_learned_potentials": {"cell_angstrom": [10.5, 10.5, 28.0], "elements": "Si O O O O O O O O O Si O Si O O Si Si Si O O O O Si O O O O O Si O O Si O O O Si Si O O O O O O O O Si O Si O O Si Si Si O Si Si Si Si O O Si O O Si O O O Si O O Si O O O Hf Hf Hf O O Hf Hf O O O O Hf O O O Hf O O Hf O O O Hf O O Hf Hf Hf O Hf O O O O Hf O Hf O O O Hf Hf O O O O Hf O Hf O Hf O O O O Hf O O O O O O O Hf O O O O Hf Hf Ra O O Ra O Ra O Ra", "tags": "10111111100010110000100100100100111111000100100010111111100011001100011121121111111122221112121212122121122122222111212221212212122211211121122211111111", "positions_angstrom": [[3.944, 4.676, 14.708], [1.604, 3.578, 8.512], [8.712, 1.906, 9.547], [2.289, 4.368, 10.843], [4.895, 5.82, 15.346], [8.116, 9.705, 9.778], [7.379, 9.784, 12.409], [4.35, 3.228, 15.411], [5.582, 9.172, 10.404], [5.848, 6.997, 8.874], [1.526, 3.075, 6.978], [8.261, 9.441, 5.247], [8.843, 3.278, 10.448], [1.726, 1.472, 6.913], [9.888, 6.224, 11.544], [0.672, 7.205, 11.376], [8.939, 3.014, 5.893], [4.393, 4.19, 6.92], [9.164, 0.213, 7.37], [5.529, 4.785, 5.862], [2.934, 9.801, 10.019], [5.599, 0.946, 6.076], [9.341, 0.075, 5.753], [0.853, 5.907, 19.068], [7.541, 5.536, 7.432], [2.897, 3.779, 6.315], [0.898, 3.122, 13.425], [0.413, 10.182, 5.491], [8.28, 0.438, 8.691], [2.007, 6.528, 12.099], [4.138, 5.215, 8.153], [7.196, 8.347, 5.879], [2.215, 10.002, 12.816], [7.454, 7.402, 11.394], [0.565, 10.14, 10.394], [0.838, 9.996, 12.022], [1.519, 9.254, 9.39], [3.913, 4.738, 13.026], [1.435, 9.415, 7.731], [3.192, 10.084, 5.843], [8.231, 4.339, 5.19], [10.428, 0.68, 12.752], [5.116, 2.912, 7.616], [6.744, 0.899, 8.406], [8.652, 6.738, 9.331], [7.1, 5.345, 5.872], [7.702, 2.66, 6.917], [7.386, 6.855, 8.375], [3.623, 7.768, 8.938], [7.171, 6.848, 5.192], [1.176, 3.545, 10.039], [4.411, 6.389, 9.189], [0.135, 2.244, 12.313], [2.391, 5.047, 14.991], [4.307, 9.21, 9.401], [8.424, 6.187, 10.819], [7.142, 9.088, 11.017], [1.708, 10.411, 6.474], [7.702, 8.119, 7.409], [9.097, 1.572, 5.102], [3.151, 5.375, 11.736], [1.544, 8.319, 17.126], [4.488, 10.1, 8.072], [6.295, 1.896, 7.214], [1.082, 7.718, 9.888], [10.161, 4.092, 9.953], [5.653, 8.899, 5.897], [4.717, 10.113, 6.462], [10.487, 3.394, 6.404], [1.042, 2.206, 10.955], [9.898, 5.96, 18.315], [4.286, 5.958, 10.745], [4.551, 6.011, 22.898], [9.396, 4.616, 17.541], [0.498, 4.276, 15.104], [5.99, 9.514, 21.372], [10.237, 2.418, 17.528], [6.228, 4.277, 17.26], [9.129, 2.781, 11.997], [7.739, 0.741, 18.784], [2.626, 7.974, 18.705], [6.501, 1.043, 17.188], [6.22, 2.557, 19.226], [6.205, 6.014, 19.232], [2.109, 6.013, 22.847], [0.739, 2.513, 21.366], [9.802, 9.513, 22.898], [4.875, 0.764, 21.08], [10.154, 5.943, 14.771], [5.143, 2.504, 17.358], [9.118, 0.724, 17.259], [10.124, 7.763, 21.084], [5.274, 9.641, 17.208], [4.876, 7.762, 21.085], [0.226, 8.472, 12.319], [10.125, 4.264, 21.082], [10.335, 9.477, 17.392], [2.109, 2.513, 22.84], [4.157, 7.924, 17.215], [8.655, 4.261, 22.475], [5.992, 2.513, 21.376], [7.564, 4.246, 18.835], [9.802, 6.012, 22.898], [7.757, 7.79, 18.856], [3.659, 9.64, 18.999], [4.875, 4.262, 21.084], [2.151, 0.76, 20.884], [8.866, 9.467, 18.924], [0.74, 6.014, 21.372], [2.109, 9.516, 22.845], [3.403, 4.26, 22.472], [7.36, 2.515, 22.854], [7.403, 4.258, 20.891], [3.946, 0.732, 17.014], [2.255, 4.215, 18.744], [5.213, 6.177, 17.36], [7.403, 0.768, 20.891], [1.028, 2.496, 19.252], [7.402, 7.762, 20.89], [4.55, 9.512, 22.896], [3.403, 0.761, 22.47], [9.566, 7.381, 17.61], [5.989, 6.011, 21.374], [9.84, 9.229, 15.476], [3.404, 7.761, 22.473], [7.36, 9.516, 22.845], [6.36, 9.499, 19.039], [2.153, 4.264, 20.886], [1.107, 9.56, 19.25], [8.654, 7.762, 22.474], [9.803, 2.511, 22.895], [10.124, 0.762, 21.08], [6.787, 7.447, 17.137], [6.1, 9.531, 15.488], [4.55, 2.51, 22.898], [3.446, 5.829, 18.441], [1.147, 0.77, 17.196], [2.465, 0.737, 18.746], [7.36, 6.014, 22.847], [8.742, 2.56, 18.94], [8.718, 5.983, 19.443], [2.152, 7.762, 20.89], [0.74, 9.513, 21.37], [8.656, 0.762, 22.474], [1.69, 7.687, 14.696], [1.327, 3.799, 17.009], [9.818, 2.719, 15.585], [7.926, 7.458, 14.642], [3.559, 2.686, 18.611], [8.033, 0.701, 14.559], [7.855, 4.622, 10.714], [2.562, 1.172, 14.743]]}, "structure_after_r2SCAN": {"cell_angstrom": [10.5, 10.5, 28.0], "elements": "Si O O O O O O O O O Si O Si O O Si Si Si O O O O Si O O O O O Si O O Si O O O Si Si O O O O O O O O Si O Si O O Si Si Si O Si Si Si Si O O Si O O Si O O O Si O O Si O O O Hf Hf Hf O O Hf Hf O O O O Hf O O O Hf O O Hf O O O Hf O O Hf Hf Hf O Hf O O O O Hf O Hf O O O Hf Hf O O O O Hf O Hf O Hf O O O O Hf O O O O O O O Hf O O O O Hf Hf Ra O O Ra O Ra O Ra", "tags": "10111111100010110000100100100100111111000100100010111111100011001100011121121111111122221112121212122121122122222111212221212212122211211121122211111111", "positions_angstrom": [[3.547, 5.1, 14.61], [1.604, 3.578, 8.512], [8.672, 1.931, 9.502], [2.05, 4.611, 10.806], [4.31, 6.394, 15.207], [8.068, 9.728, 9.797], [7.174, 9.815, 12.416], [4.005, 3.717, 15.333], [5.508, 9.164, 10.384], [5.848, 6.997, 8.874], [1.526, 3.075, 6.978], [8.261, 9.441, 5.247], [8.733, 3.348, 10.339], [1.726, 1.472, 6.913], [9.848, 6.208, 11.493], [0.528, 7.321, 11.365], [8.939, 3.014, 5.893], [4.393, 4.19, 6.92], [9.164, 0.213, 7.37], [5.529, 4.785, 5.862], [2.878, 9.798, 10.003], [5.599, 0.946, 6.076], [9.341, 0.075, 5.753], [0.084, 6.597, 18.893], [7.541, 5.536, 7.432], [2.897, 3.779, 6.315], [0.605, 3.184, 13.459], [0.413, 10.182, 5.491], [8.28, 0.438, 8.691], [1.911, 6.777, 12.088], [4.138, 5.215, 8.153], [7.196, 8.347, 5.879], [1.962, 10.097, 12.658], [7.41, 7.439, 11.373], [0.456, 10.259, 10.264], [0.567, 10.104, 11.918], [1.445, 9.302, 9.379], [3.723, 4.949, 12.96], [1.435, 9.415, 7.731], [3.192, 10.084, 5.843], [8.231, 4.339, 5.19], [10.144, 0.77, 12.61], [5.116, 2.912, 7.616], [6.744, 0.899, 8.406], [8.652, 6.796, 9.322], [7.1, 5.345, 5.872], [7.702, 2.66, 6.917], [7.386, 6.855, 8.375], [3.596, 7.783, 8.83], [7.171, 6.848, 5.192], [1.049, 3.657, 10.003], [4.386, 6.426, 9.148], [-0.065, 2.336, 12.291], [1.984, 5.376, 14.772], [4.243, 9.208, 9.381], [8.377, 6.23, 10.796], [7.06, 9.112, 11.012], [1.708, 10.411, 6.474], [7.702, 8.119, 7.409], [9.097, 1.572, 5.102], [2.97, 5.588, 11.677], [0.688, 8.865, 16.936], [4.488, 10.1, 8.072], [6.295, 1.896, 7.214], [0.976, 7.792, 9.867], [10.03, 4.145, 9.772], [5.653, 8.899, 5.897], [4.717, 10.113, 6.462], [10.487, 3.394, 6.404], [0.922, 2.36, 10.974], [9.111, 6.618, 18.163], [4.168, 6.051, 10.698], [3.777, 6.662, 22.733], [8.62, 5.24, 17.451], [0.061, 4.67, 14.859], [5.216, 10.165, 21.206], [9.463, 3.044, 17.305], [5.47, 4.92, 17.214], [8.964, 2.924, 11.904], [6.966, 1.36, 18.611], [1.77, 8.574, 18.511], [5.696, 1.545, 17.035], [5.493, 3.148, 19.086], [5.461, 6.734, 19.064], [1.336, 6.664, 22.682], [-0.034, 3.164, 21.201], [9.028, 10.164, 22.733], [4.101, 1.415, 20.915], [9.849, 6.382, 14.515], [4.402, 3.078, 17.292], [8.307, 1.376, 17.054], [9.35, 8.414, 20.918], [4.396, 10.237, 17.08], [4.102, 8.413, 20.92], [-0.062, 8.592, 12.197], [9.352, 4.915, 20.917], [9.553, 10.114, 17.185], [1.336, 3.164, 22.674], [3.28, 8.487, 17.021], [7.882, 4.912, 22.31], [5.219, 3.164, 21.211], [6.854, 4.872, 18.693], [9.028, 6.663, 22.733], [6.947, 8.456, 18.685], [2.86, 10.241, 18.742], [4.102, 4.913, 20.919], [1.377, 1.412, 20.719], [8.095, 10.107, 18.738], [-0.033, 6.665, 21.207], [1.336, 10.168, 22.68], [2.63, 4.912, 22.307], [6.587, 3.167, 22.689], [6.63, 4.909, 20.726], [3.119, 1.428, 16.932], [1.486, 4.841, 18.583], [4.479, 6.832, 17.232], [6.629, 1.419, 20.726], [0.243, 3.147, 19.082], [6.628, 8.414, 20.725], [3.777, 10.163, 22.73], [2.63, 1.412, 22.305], [8.694, 7.989, 17.403], [5.216, 6.663, 21.209], [8.947, 9.854, 15.353], [2.631, 8.412, 22.308], [6.586, 10.167, 22.68], [5.572, 10.149, 18.971], [1.38, 4.915, 20.721], [0.337, 10.176, 19.087], [7.881, 8.413, 22.309], [9.03, 3.162, 22.73], [9.35, 1.413, 20.915], [5.878, 8.318, 16.979], [4.622, 10.327, 15.187], [3.777, 3.161, 22.733], [2.698, 6.421, 18.268], [0.321, 1.39, 17.059], [1.667, 1.391, 18.538], [6.587, 6.665, 22.682], [7.981, 3.172, 18.764], [7.954, 6.652, 19.317], [1.379, 8.413, 20.724], [-0.034, 10.164, 21.205], [7.882, 1.413, 22.31], [1.694, 8.12, 14.66], [0.595, 4.431, 16.841], [9.064, 3.416, 15.384], [7.643, 7.785, 14.492], [2.803, 3.352, 18.51], [7.474, 1.233, 14.404], [7.742, 4.696, 10.598], [2.914, 1.516, 14.112]]}, "run_times": ["melt and quench of 2 cells with the learned potential PET-MAD, 64 runs (152 atoms): 1,861 to 4,522 s each on 4 vCPUs (AMD EPYC, Intel Xeon).", "r²SCAN relaxation, 128 runs (152 atoms): 225 to 1,373 s each on 16 vCPUs (AMD EPYC, Intel Xeon).", "HSE06 single point, 4 runs (152 atoms): 377 to 443 s each on 16 vCPUs (AMD EPYC)."]}